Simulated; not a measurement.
{"formula": "Sr6YMn(BO3)6", "space_group": "P-1", "property": "band gap", "method": {"name": "HSE06, without phonons or spin–orbit coupling", "program": "dft", "known_error": "In our tests on 44 magnetic insulators of 3d metals, HSE06 missed the measured gap, mostly an edge of absorption, by 0.7 eV on average, and was usually too wide."}, "notes": ["The least direct gap is taken within one spin.", "Excitations within a partly filled d shell can absorb light far below this gap.", "Coordinates of k are in the reciprocal axes of the conventional cell.", "The remaining notes are on the crystal's structure and ground state.", "r²SCAN+U can choose the wrong magnetic order, or give one to a crystal that really has none.", "With a U, an order of the d orbitals can distort a crystal far more than it really does."], "caution": "The crystal's structure or ground state is in some doubt; see the notes after the results.", "values": {"band_gap_eV": 3.03, "gap_type": "indirect, but nearly direct", "valence_top_at": "zone-boundary point k = (0, 0, 0.5)", "conduction_bottom_at": "Γ", "least_direct_gap_eV": 3.04, "least_direct_gap_at": "zone-boundary point k = (0, 0, 0.5)", "sizes_of_the_largest_moments_within_atomic_spheres_μB": {"Mn": 3.38}}, "structure": {"cell": {"a": 7.629, "b": 7.636, "c": 7.786, "alpha": 104.65, "beta": 105.67, "gamma": 105.36}, "sites": [["Sr", "2i", 0.1648, 0.2639, 0.6536], ["Sr", "2i", 0.2703, 0.6494, 0.1625], ["Sr", "2i", 0.3487, 0.8311, 0.7356], ["Y", "1a", 0, 0, 0], ["Mn", "1h", 0.5, 0.5, 0.5], ["B", "2i", 0.0518, 0.3743, 0.2978], ["B", "2i", 0.2968, 0.0498, 0.3782], ["B", "2i", 0.3793, 0.2985, 0.0398], ["O", "2i", 0.008, 0.819, 0.7219], ["O", "2i", 0.0679, 0.5523, 0.8009], ["O", "2i", 0.183, 0.2779, 0.985], ["O", "2i", 0.2015, 0.9302, 0.4528], ["O", "2i", 0.2345, 0.5003, 0.4315], ["O", "2i", 0.2786, 0.9899, 0.1892], ["O", "2i", 0.4284, 0.2346, 0.4993], ["O", "2i", 0.442, 0.1862, 0.9215], ["O", "2i", 0.4926, 0.5627, 0.7892]], "relaxed_in": "r²SCAN+U (U = 1.7 eV on Mn)", "starting_structure": "a calculated one from the Materials Cloud three-dimensional crystals database, as copied in the data set Massive Atomic Diversity"}, "ground_state": {"method": "r²SCAN+U", "program": "dft", "energy_above_hull_meV_per_atom": 0, "band_gap_eV": 1.48, "magnetic_order": "ferromagnetic", "kind_of_order_is_decided_in_this_method": false}, "notes_on_the_results": {"notes": ["Both edges belong to the majority spin.", "The remaining notes are on the crystal's structure and ground state.", "The crystal's relaxation began in space group R-3 with 32 atoms in the primitive cell, and didn't keep that symmetry.", "The magnetic order is undecided, since the lowest states are too close to rank with confidence. The spins lie 7.6 Å or more apart and hardly couple, so they would be paramagnetic at all but the lowest temperatures.", "The gap depends on the order: in r²SCAN+U and on the same k-points, another state, with opposed spins and no net moment, has a gap that is 0.07 eV wider."]}, "run_times": {"this_property": ["HSE06 single point with band energies (32 atoms, 3×3×3 k-mesh, bands at 1 k-point, spin-polarised): 85 s on 16 vCPUs (AMD EPYC)."]}}